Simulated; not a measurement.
{"formula": "ScPS4", "space_group": "P-1", "property": "lattice thermal conductivity", "of": {"temperature_K": 300}, "method": {"name": "the phonons' Boltzmann equation with three-phonon, four-phonon and isotope scattering, and wave-like tunnelling between branches, on forces from r²SCAN+rVV10", "program": "The DFT code, phono3py 4.13 and FourPhonon 1.3, with our own scripts for the force constants", "known_error": "In our test of r²SCAN+rVV10 near 300 K on 14 crystals of layers or chains, and none of molecules, it was typically a factor of 1.4 from the measured value, and mostly too high."}, "notes": ["The crystal is taken as perfectly ordered, and any mixing of its elements on one kind of site, as in a solid solution, would usually lower the conductivity, and greatly if their masses differ widely.", "The conductivity is a mean over directions, for the perfect lattice as it is at 0 K, whether or not that survives to this temperature.", "The force constants were fitted to the forces in 142 randomly displaced supercells, with Born charges found by perturbation theory with r²SCAN.", "Across weak bonds the value is the least sure: in three layered crystals, other random supercells moved it by 11 to 24%, and the ratio of the best direction to the worst by up to 37%.", "The strongest bonds set the cubic forces' share, which says little of a loosely held atom.", "The carriers' medians are weighted by the heat that each mode carries, and that of the free path needn't be the product of the other two. These medians follow whichever modes still carry the heat, so more scattering can raise them.", "The carriers' speed along a direction is only its part that way, and the figures that name no direction are of the mean.", "Branches are counted from the lowest at each wavevector.", "The phonons' mesh has 729 wavevectors, and a listed mode's share of the heat is that of all its equivalent wavevectors together. The modes nearest Γ also stand for the longer waves that the mesh misses, so their shares, and those of the lowest frequencies, depend on the mesh.", "Tunnelling between branches is in the conductivity, and is left out of the shares of the heat and of the medians.", "The grains' walls are taken to scatter every phonon. The values by axis within one grain have the bulk crystal's tunnelling.", "An element's sites are numbered in the order in which the structure lists them.", "Wavevectors q are in the reciprocal axes of the conventional cell.", "The remaining notes are on the crystal's structure and ground state.", "The gap in r²SCAN+rVV10 is typically 20 to 30% too narrow, by our tests."], "values": {"conductivity_W_per_m_K": 3.5, "conductivity_by_axis_W_per_m_K": {"a": 5.5, "b": 3.6, "c": 1.2}, "principal_conductivities_W_per_m_K": [1.2, 3.5, 5.7], "isotopically_pure_conductivity_W_per_m_K": 3.5, "conductivity_in_100_nm_grains_W_per_m_K": 2.4, "conductivity_by_axis_within_one_100_nm_grain_W_per_m_K": {"a": 3.8, "b": 2.6, "c": 0.74}, "frequency_below_which_heat_is_carried_in_100_nm_grains_cm-1": {"50%": 53, "90%": 153}, "percent_of_heat_by_the_lowest_three_branches_in_100_nm_grains": 79, "lattice_thermal_diffusivity_mm2_per_s": 2.2, "isochoric_heat_capacity_MJ_per_m3_K": 1.6, "heat_carriers": {"median_free_path_nm": 34, "median_speed_km_per_s": 2.6, "median_lifetime_ps": 12, "percent_of_heat_capacity_that_carries_half_the_heat": 1.1}, "heat_carriers_along_the_best_direction": {"median_speed_km_per_s": 2.5, "median_lifetime_ps": 11, "percent_of_heat_capacity_that_carries_half_the_heat": 0.7}, "heat_carriers_along_the_worst_direction": {"median_speed_km_per_s": 1.5, "median_lifetime_ps": 24, "percent_of_heat_capacity_that_carries_half_the_heat": 0.19}, "frequency_below_which_heat_is_carried_cm-1": {"50%": 43, "90%": 124}, "percent_of_heat_by_frequency_cm-1": {"0 to 20": 12, "20 to 40": 32, "40 to 60": 26, "60 to 80": 13, "80 to 100": 4, "100 to 120": 3, "120 to 140": 2, "140 to 160": 2, "160 to 180": 1, "180 to 200": 1, "over 200": 5}, "percent_of_heat_by_branch": {"1": 25, "2": 29, "3": 31, "4": 2, "5": 2, "6": 1, "7 to 36": 10}, "modes_that_carry_the_most_heat": [{"branch": 3, "at": "q = (1/9, 0, 0)", "equivalent_wavevectors": 2, "frequency_cm-1": 37, "speed_km_per_s": 6.1, "lifetime_ps": 30, "percent_of_heat": 2.9}, {"branch": 3, "at": "q = (1/9, 0, 1/9)", "equivalent_wavevectors": 2, "frequency_cm-1": 36, "speed_km_per_s": 5.6, "lifetime_ps": 31, "percent_of_heat": 2.0}, {"branch": 3, "at": "q = (1/9, 0, −1/9)", "equivalent_wavevectors": 2, "frequency_cm-1": 42, "speed_km_per_s": 5.8, "lifetime_ps": 23, "percent_of_heat": 1.6}, {"branch": 3, "at": "q = (0, 1/9, 0)", "equivalent_wavevectors": 2, "frequency_cm-1": 30, "speed_km_per_s": 4.9, "lifetime_ps": 26, "percent_of_heat": 1.5}, {"branch": 2, "at": "q = (0, 1/9, 0)", "equivalent_wavevectors": 2, "frequency_cm-1": 16, "speed_km_per_s": 3.6, "lifetime_ps": 46, "percent_of_heat": 1.5}, {"branch": 3, "at": "q = (0, 1/9, 1/9)", "equivalent_wavevectors": 2, "frequency_cm-1": 31, "speed_km_per_s": 4.5, "lifetime_ps": 33, "percent_of_heat": 1.4}, {"branch": 3, "at": "q = (0, 0, 1/9)", "equivalent_wavevectors": 2, "frequency_cm-1": 18, "speed_km_per_s": 3.2, "lifetime_ps": 59, "percent_of_heat": 1.4}, {"branch": 2, "at": "q = (0, 0, 1/9)", "equivalent_wavevectors": 2, "frequency_cm-1": 11, "speed_km_per_s": 2.3, "lifetime_ps": 97, "percent_of_heat": 1.2}], "heat_capacity_weighted_anharmonic_linewidth_percent_of_frequency": 1.8, "cubic_forces_at_classical_thermal_displacements_percent_of_harmonic": 17, "four_phonon_percent_of_heat_carrying_phonons_scattering": 6, "tunnelling_percent_of_conductivity": 5}, "structure": {"cell": {"a": 6.199, "b": 6.452, "c": 6.679, "alpha": 85.72, "beta": 88.61, "gamma": 81.59}, "sites": [["Sc", "2i", 0.2055, 0.1967, 0.0648], ["P", "2i", 0.3095, 0.7653, 0.8086], ["S", "2i", 0.0836, 0.0285, 0.745], ["S", "2i", 0.1162, 0.5366, 0.7827], ["S", "2i", 0.403, 0.7817, 0.0998], ["S", "2i", 0.4229, 0.2612, 0.3677]], "relaxed_in": "r²SCAN+rVV10", "starting_structure": "a calculated one from the Materials Project"}, "ground_state": {"method": "r²SCAN+rVV10", "program": "dft", "energy_above_hull_meV_per_atom": 0, "magnetic_order": "none"}, "notes_on_the_results": {"notes": ["The direction of the lowest principal value lies 2° from the normal to a and b.", "The conductivity would be 6% higher without four-phonon scattering, and 2% lower in the relaxation-time approximation.", "Our own correction for the longest sound waves, which phono3py's mesh samples poorly, gives 11% of the conductivity.", "Tunnelling isn't calculated again for the mean values without four-phonon scattering, with one isotope of each element and in grains, but is held at 0.16 W/(m K).", "By the fitted force constants, the lowest optical mode at Γ is 98 cm⁻¹, with 70% of its kinetic energy on S (37% on S4 and 14% on S1), 16% on P and 14% on Sc; and the lowest mode of the waves that double the cell, at q = (0, 0, 1/2), is 26 cm⁻¹, with 60% of its kinetic energy on S (17% on S2 and 16% on S3), 25% on Sc and 15% on P. Under 40 cm⁻¹ the fit can be off by tens of cm⁻¹, and can hide a weak instability.", "A separate calculation of its harmonic spectrum, by frozen waves, found no imaginary mode at its own wavevectors."]}, "run_times": {"this_property": ["Drawing of randomly displaced supercells: 2 s on 4 vCPUs (AMD EPYC).", "r²SCAN+rVV10 single point, 146 runs: from 7 s (36 atoms, 2×2×2 k-mesh) to 19 s (60 atoms, 12 k-points) on 16 vCPUs, summing to 28 min.", "r²SCAN DFPT permittivity and Born charges with their ground state (12 atoms, 60 k-points, further k-points of its own for the field's response): 40 s on 16 vCPUs (AMD EPYC).", "phono3py and FourPhonon, phonon Boltzmann transport with three-phonon scattering and randomly sampled four-phonon processes, after a fit of force constants to given forces (12 atoms, 729 three-phonon q-points): 9.8 min on 16 vCPUs (AMD EPYC).", "Together these used 10 vCPU-hours."]}}